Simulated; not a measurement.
{"formula": "Cu10Te4S13", "space_group": "Cm", "property": "point defect", "of": {"defect": "interstitial Cu"}, "method": {"name": "r²SCAN supercell at one k-point, searched from several starting structures in PBEsol, corrected for its size, and set against HSE06's band edges", "program": "VASP 6.6.1, with our DFT code for the band edges and the permittivity, and pydefect 0.10.1 for the correction"}, "notes": ["Charges from +3 to −1 were calculated, in a supercell of 54 atoms whose images lie 10.1 Å apart. There, at one mean-value k-point, away from Γ, VASP relaxed ten defect structures with PBEsol, and then, with r²SCAN, the best at each charge that the defect held. A relaxation stops, often at its first step in the second functional, once it is predicted to gain under 4 meV more in the first or 8 meV in the second, and that gain is counted. One that runs out of steps may have up to 50 meV left. The size correction (after Kumagai and Oba) uses a static permittivity of 12.5 to 13.7 by axis.", "Where Cu has a partly filled d or f shell, its levels are less sure, since r²SCAN misplaces such a shell.", "The remaining notes are on the crystal's structure and ground state.", "r²SCAN puts Cu's and Ag's filled d levels too high, so such a compound's gap is typically 0.6 to 1.1 eV too narrow, and can close."], "caution": "Some of these results are doubtful; see the notes after them.", "structure": {"cell": {"a": 10.142, "b": 14.619, "c": 8.914, "beta": 124.49}, "sites": [["Cu", "2a", 0, 0, 0], ["Cu", "2a", 0.4311, 0, 0.9897], ["Cu", "4b", 0.0952, 0.3742, 0.7456], ["Cu", "4b", 0.2147, 0.2545, 0.4976], ["Cu", "4b", 0.3305, 0.1098, 0.2265], ["Cu", "4b", 0.3356, 0.3747, 0.2451], ["Te", "2a", 0.2112, 0, 0.5283], ["Te", "2a", 0.6991, 0, 0.4696], ["Te", "4b", 0.4698, 0.2646, 0.9831], ["S", "2a", 0.2286, 0, 0.02], ["S", "2a", 0.7419, 0, 0.7711], ["S", "2a", 0.9631, 0, 0.2229], ["S", "4b", 0.0781, 0.3867, 0.9921], ["S", "4b", 0.1995, 0.2363, 0.7438], ["S", "4b", 0.3419, 0.1263, 0.4807], ["S", "4b", 0.3693, 0.3747, 0.5203], ["S", "4b", 0.453, 0.2401, 0.2453]], "relaxed_in": "r²SCAN", "starting_structure": "a calculated one from the Open Quantum Materials Database"}, "values": {"host_band_gap_eV": 1.25, "stable_charges": [1, 0, -1], "transition_levels": [{"charges": "+1/0", "above_valence_band_eV": 0.98, "below_conduction_band_eV": 0.27}, {"charges": "0/-1", "above_valence_band_eV": 1.06, "below_conduction_band_eV": 0.19}], "formation_energy_with_fermi_level_at_valence_band_top_eV": {"+1": 0.2, "0": 1.19, "-1": 2.25}, "formation_energy_with_fermi_level_in_mid_gap_eV": 0.83, "growth_for_these_energies": {"favours_the_defect": "most", "chemical_potentials_from_elements_at_0_K_eV": {"Cu": -0.58}, "in_equilibrium_with": ["the phases into which the crystal would decompose, in its place", "elemental S", "solid CuS from our own calculations"]}, "unpaired_electrons": {"+1": 0, "0": 1, "-1": 0}, "capture_of_a_carrier": {"charge_before": 0, "captures": "hole", "zero_phonon_line_eV": 0.98, "relaxation_energy_eV": 0.32, "mean_phonon_energy_meV": 11, "huang_rhys_factor": 28.4, "classical_barrier_to_nonradiative_capture_eV": 0.35, "emission_peak_if_radiative_eV": 0.67, "emission_width_at_300_K_eV": 0.3}}, "ground_state": {"method": "r²SCAN", "program": "our DFT code", "energy_above_hull_meV_per_atom": 19, "magnetic_order": "none"}, "notes_on_the_results": {"notes": ["Aligned by the mean electrostatic potential, HSE06's valence-band top lies 0.63 eV below r²SCAN's, and its conduction-band bottom 0.03 eV above r²SCAN's, whose gap is 0.58 eV with the supercell's settings. These values leave out spin–orbit coupling, which narrows the ground state's gap by 0.02 eV. Unless it is said below, a deep level stays put while those edges move, so its depth changes by that edge's shift.", "At a charge of +1, it has 3 S at 2.23 to 2.43 Å. At a charge of 0, with one unpaired electron and 39% of the atoms' spin on one Te and one S, it has 4 S at 2.36 to 2.48 Å and 1 Cu at 2.44 Å. At a charge of −1, it has 4 S at 2.38 to 2.42 Å and 1 Cu at 2.45 Å, and one Te atom has moved 0.8 Å away from it.", "These energies put the crystal 19 meV per atom above its competing phases of other formulas, which is within the functional's error, so it is taken as level with them, which narrows the chemical potentials' range or fixes them. From its element at 0 K, whatever else that would form, it costs 0.59 eV less.", "At a charge of 0 the defect can capture a hole from the valence-band top, which frees 0.98 eV. The atoms then move, by 10.4 amu^½ Å in mass-weighted distance, and give 0.32 eV to phonons, so the emission peaks at 0.67 eV. By the forces that set off that motion, the phonons' mean energy is 11 meV, and so the Huang–Rhys factor is 28. That makes the band 0.14 eV wide at half its height in the cold, and 0.30 eV at 300 K. The two states' parabolas cross 0.35 eV up, which is the classical barrier to capture without light. Any error in HSE06's gap passes into these energies. Stiff modes rule the phonons' mean energy, so the Huang–Rhys factor is a lower bound. This isn't the light of a transition within Cu's own d or f shells, which wasn't calculated. In our tests in GaN, this method's emission peaks were 0.15 to 0.9 eV too low.", "The charge 0 is stable by only 0.04 eV, which is within this method's error, so it may not be stable at all. Each charge's spin was chosen at a k-point that splits degenerate levels, and in PBEsol unless another came close there, so a higher one may be the true one. Only its likeliest places were calculated, so a lower one may have been missed. Only the nearest neighbours are listed, so longer bonds may be left out."], "on_the_method": {"known_error": "This sort of defect wasn't checked systematically, but donors' levels deeper than 0.1 eV were 0.4 eV from measured ones on average, and anion vacancies' 0.6 eV; formation energies were 0.5 eV off for Schottky and Frenkel pairs, nearly all in halides, and a like calculation of neutral oxygen vacancies was 0.8 eV off."}}, "run_times": {"this_property": ["Our DFT code, HSE06 single point with band energies (27 atoms, 3×3×3 k-mesh, bands at 5 k-points): 6.3 min on 32 vCPUs (AMD EPYC).", "Our DFT code, r²SCAN single point with band energies (27 atoms, 32 k-points, bands at 4 k-points): 13 s on 16 vCPUs (AMD EPYC).", "Our DFT code, r²SCAN DFPT Γ-point phonons, permittivity and Born charges with their ground state (27 atoms, 45 k-points, 135-point k-mesh for the density and further k-points of its own for the field's response): 14 min on 16 vCPUs (AMD EPYC).", "pydefect, finite-size charge corrections, 12 runs: 2 s each on 4 vCPUs (AMD EPYC), summing to 24 s.", "Its runs, timed or not, include those on the perfect crystal, and any on an element, but not those behind its hull of competing phases."]}}